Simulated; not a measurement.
{"formula": "Sb17S27", "space_group": "P1", "property": "magnetic ground state among collinear orders", "method": {"name": "r²SCAN+rVV10", "program": "dft", "known_error": "On metals with no moment on V to Ni or in an f shell in our tests, it told rightly whether a magnet has a net moment or is an antiferromagnet in 4 of 7, gave moments to 7 of 18 that have no magnetic order, and made weak magnets' moments several times too large. Its competing phases and elements may have used one too. Put on one zero, their energies agreed within 0.13 meV per atom in nine of ten, but about one magnetic run in fifty ended in another state."}, "notes": ["The moments are spins alone, and a site's is that within a sphere whose radius is about 0.4 of its atom's shortest bond.", "A label such as Sb17 counts that element's sites, in the structure's order.", "The values with spin–orbit coupling rest on a further run, with no atom moved and the spins started along c. All the others leave it out.", "The polarisation is averaged over about 0.1 eV."], "caution": "Some of these results are doubtful; see the notes after them.", "structure": {"cell": {"a": 8.629, "b": 8.636, "c": 15.226, "alpha": 104.27, "beta": 95.2, "gamma": 94.74}, "sites": [["Sb", "1a", 0, 0, 0], ["Sb", "1a", 0.0096, 0.6201, 0.4047], ["Sb", "1a", 0.0763, 0.2919, 0.5464], ["Sb", "1a", 0.1716, 0.9536, 0.6766], ["Sb", "1a", 0.2365, 0.2114, 0.2301], ["Sb", "1a", 0.2663, 0.6209, 0.8121], ["Sb", "1a", 0.3357, 0.3322, 0.0048], ["Sb", "1a", 0.4091, 0.6194, 0.5349], ["Sb", "1a", 0.5022, 0.2816, 0.6776], ["Sb", "1a", 0.5683, 0.5623, 0.2189], ["Sb", "1a", 0.5951, 0.9447, 0.8098], ["Sb", "1a", 0.6506, 0.2718, 0.4067], ["Sb", "1a", 0.664, 0.6637, -0.003], ["Sb", "1a", 0.7418, 0.9576, 0.5362], ["Sb", "1a", 0.8389, 0.6225, 0.682], ["Sb", "1a", 0.9236, 0.286, 0.8184], ["Sb", "1a", 0.9351, 0.8786, 0.2149], ["S", "1a", 0.0023, 0.3121, 0.9781], ["S", "1a", 0.0306, 0.9816, 0.5019], ["S", "1a", 0.1157, 0.6285, 0.6142], ["S", "1a", 0.215, 0.9501, 0.2759], ["S", "1a", 0.2216, 0.2713, 0.7347], ["S", "1a", 0.2909, 0.6218, 0.3826], ["S", "1a", 0.2834, 0.5013, 0.151], ["S", "1a", 0.2966, 0.9325, 0.8368], ["S", "1a", 0.2979, 0.0777, 0.0742], ["S", "1a", 0.3439, 0.6445, 0.9712], ["S", "1a", 0.3623, 0.3075, 0.5004], ["S", "1a", 0.4437, 0.9696, 0.6124], ["S", "1a", 0.5522, 0.6088, 0.7416], ["S", "1a", 0.5623, 0.2439, 0.2486], ["S", "1a", 0.615, 0.8167, 0.15], ["S", "1a", 0.6424, 0.977, 0.3828], ["S", "1a", 0.6255, 0.2627, 0.8389], ["S", "1a", 0.6356, 0.4043, 0.0719], ["S", "1a", 0.6708, 0.9686, 0.9702], ["S", "1a", 0.6901, 0.6429, 0.4883], ["S", "1a", 0.79, 0.2952, 0.6149], ["S", "1a", 0.8894, 0.942, 0.7405], ["S", "1a", 0.9241, 0.5871, 0.2445], ["S", "1a", 0.9327, 0.1407, 0.1519], ["S", "1a", 0.9562, 0.3105, 0.3868], ["S", "1a", 0.9585, 0.6019, 0.838], ["S", "1a", 0.9763, 0.7342, 0.062]], "relaxed_in": "r²SCAN+rVV10", "starting_structure": "a calculated one from the Materials Project"}, "values": {"magnetic_order": "ferromagnetic", "kind_of_order_is_decided_in_this_method": false, "net_moment_μB_per_formula_unit": 0.9, "magnetisation_T": 0.01, "site_moments_μB": {"Sb17": 0.09, "S4": 0.15, "S15": 0.13, "S23": 0.08, "S24": 0.07}, "spin_polarisation_at_fermi_level_percent": 10, "with_spin_orbit": {"sizes_of_spin_moments_μB": {"S": {"from": 0.0, "to": 0.15}}, "net_spin_moment_μB_per_formula_unit": 0.95}, "without_it_on_the_same_k_points": {"sizes_of_spin_moments_μB": {"S": {"from": 0.0, "to": 0.15}}, "net_spin_moment_μB_per_formula_unit": 0.95}, "list_of_orders": [{"order": "parallel spins", "energy_meV_per_magnetic_atom": 0}, {"order": "no moments", "energy_meV_per_magnetic_atom": 7.9}]}, "ground_state": {"method": "r²SCAN+rVV10", "program": "dft", "energy_above_hull_meV_per_atom": 71}, "notes_on_the_results": {"notes": ["By their coarse meshes of k-points, the list's energies can be several meV off.", "The magnetic order is undecided, since a rougher run with opposed spins, which are slight within the atomic spheres, ended near or below parallel spins and wasn't followed up. The values are for the lowest of the other states. DFT often gives a metal weak moments that the real one lacks, so this one's may not be real.", "No state is clearly lower than this one, of those found from nine collinear starts. The list's distances and energies, per magnetic atom, are from rougher runs with fewer k-points, on the structure relaxed from parallel spins. With the two compared states relaxed and with the full k-points, the best other state lies 5.8 meV per magnetic atom higher. One rougher run, whose opposed spins are slight within the atomic spheres, ended 1.9 meV per magnetic atom below parallel spins, and isn't counted among the other states. So their lead may be smaller. The atoms that count as magnetic here are 6% of the Sb and 1/9 of the S."]}}